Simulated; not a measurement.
{"formula": "AcTcO4F2", "space_group": "P1", "property": "effective masses", "method": {"name": "r²SCAN without spin–orbit coupling or phonons, as the bare bands' conductivity masses, averaged over each edge's carriers at 300 K", "program": "The DFT code and BoltzTraP2 26.3.1"}, "notes": ["A carrier's mass is the harmonic mean over directions.", "The distance to the next band is the least at one k-point, among the states within 0.1 eV of the edge.", "Coordinates of k are in the reciprocal axes of the conventional cell.", "The remaining notes are on the crystal's structure and ground state.", "The gap in r²SCAN is typically 20 to 30% too narrow, by our tests."], "caution": "Some of these results are doubtful; see the notes after them.", "structure": {"cell": {"a": 4.712, "b": 4.741, "c": 6.737, "alpha": 73.74, "beta": 85.46, "gamma": 73.84}, "sites": [["Ac", "1a", 0, 0, 0], ["Tc", "1a", 0.4488, 0.3254, 0.493], ["O", "1a", 0.194, 0.6573, 0.377], ["O", "1a", 0.2642, 0.0647, 0.6231], ["O", "1a", 0.6595, 0.3813, 0.6667], ["O", "1a", 0.6745, 0.1895, 0.3095], ["F", "1a", 0.1082, 0.4865, 0.9605], ["F", "1a", 0.534, 0.8706, 0.0252]], "relaxed_in": "r²SCAN", "starting_structure": "a calculated one from the Alexandria database"}, "values": {"electron_mass_mₑ": 7.3, "electron_masses_by_direction_mₑ": {"at 17° from the normal to the bc plane": 5.0, "at 19° from the normal to the ac plane": 7.0, "at 20° from c": 15}, "electron_density_of_states_mass_mₑ": 10, "effective_density_of_conduction_states_at_300_K_per_cm3": 8.5e+20, "conduction_bottom_at": "Γ", "distance_to_the_next_conduction_band_eV": 0.02, "hole_mass_mₑ": 7.4, "hole_masses_by_direction_mₑ": {"at 8° from [1−10]": 3.6, "at 10° from the normal to the ab plane": 11, "at 7° from [110]": 30}, "hole_density_of_states_mass_mₑ": 13, "effective_density_of_valence_states_at_300_K_per_cm3": 1.2e+21, "valence_top_at": "near k = (0.17, 0.17, 0.27)", "distance_to_the_next_valence_band_eV": 0.07}, "ground_state": {"method": "r²SCAN", "program": "dft", "energy_above_hull_meV_per_atom": 19, "magnetic_order": "none"}, "notes_on_the_results": {"on_the_method": {"known_error": "We have no test on bands as narrow as its electrons' and holes', whose masses depend strongly on the functional, and whose real carriers often hop as small polarons."}}, "run_times": {"this_property": ["r²SCAN single point with band energies, 4 runs (8 atoms, 75 k-points): from 20 s (bands at 320 k-points) to 30 s (bands at 203 k-points) on 16 vCPUs (Intel Xeon), summing to 97 s.", "r²SCAN single point with band energies, 2 runs (8 atoms, 75 k-points): 24 s (bands at 28 k-points) and 31 s (bands at 1 k-point) on 4 vCPUs (Intel Xeon).", "BoltzTraP2, band interpolation and Boltzmann transport (8 atoms, 7 bands, 494 irreducible k-points): 15 s on 4 vCPUs (AMD EPYC).", "Together these used 31 vCPU-minutes."]}}